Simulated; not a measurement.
{"material": "amorphous SiO₂/largely crystalline HfO₂ with an oxide layer of Al, at 10.9×10¹⁴ cations/cm²", "family": "thinner and thicker dipole layers between amorphous silica and largely crystalline hafnia", "design": {"dopant": "Al", "codopant": null, "share": 50, "cations": 12}, "added_cations_1e14_per_cm2": {"Al": 10.88}, "method": "Learned potentials made this structure. NEP89 quenched the two films, and PET-MAD relaxed them, and then, with every mass set to 25 u, melted the middle of the stack at 5000 K, held it at 3200 K for 4.5 ps, cooled it to 1400 K in 9 ps and then to 100 K, and relaxed it. r²SCAN at 500 eV (PAW, Γ point, dipole correction) then relaxed it for up to 12 steps, towards 0.12 eV/Å. Atoms tagged 0 stayed where the potentials put them, and those tagged 2 moved as one body. The undoped stacks' and crystalline oxides' values were calculated beforehand in the DFT code, with the same PAW files. A threshold shift is the vacuum step of a blank, which is the same stack with a layer of HfO₂, less this stack's. The blank's layer has as many cations as this one. What HSE06 adds to the blank is taken from a blank with eight. No cell was tested for whether bonds still join the silica to the hafnia.", "check_against_measurements": "At this dose the method failed its check. With La, Al and Y, mean shifts from the blank were 0.37 V off, where predicting no shift gives 0.29, though the three came out in the measured order. From the stack with no layer, which wasn't the check's zero, they were 0.20 V off. The measured values were interpolated or scaled from other doses, and the other elements and quantities are unchecked at this one. Measured with Al alone, in other stacks: +40 mV for each 10¹⁴/cm² (Suarez-Segovia et al., IEEE Electron Device Letters), and +0.12 V for 0.56 nm of its oxide (Zheng et al., IEEE Transactions on Electron Devices, 2022).", "limits": "There is no silicon channel, gate metal or fixed charge, and the layer was put at the interface by hand. The potentials have no explicit long-range electrostatics. PET-MAD's energies favour large dipoles more than r²SCAN's do, so it probably exaggerates differences between layers. The slab's free faces can set its gap. The melt's height is fixed by an assumed volume for each oxide, which the added thickness mostly repeats.", "note": "This is one small glass. Its step scatters from glass to glass by 0.6 to 1.2 V, depending on the layer, so only the mean of many is a prediction. A state's shares are as the DFT code divides it among the atoms, and another division would give other shares.", "zero_of_the_shifts": "The blank only adds HfO₂ to HfO₂, which should shift nothing, yet its vacuum step lies 0.41 ± 0.05 V from that of the stack with no layer, for an unknown cause. So the zero of these shifts is unsure by about that much, and those from the blank were mostly more negative than the measured ones.", "threshold_shift_of_all_cells_V": {"mean": 0.295, "standard_error": 0.088, "cells": 125, "mean_from_the_stack_with_no_layer": 0.718}, "r2SCAN": {"vacuum_step_hafnia_less_silica_eV": -2.433, "slab_gap_eV": 3.891, "highest_filled_state_shares": {"Si": 0.02, "O": 0.96, "Hf": 0.0, "Al": 0.02}, "lowest_empty_state_shares": {"Si": 0.0, "O": 0.4, "Hf": 0.59, "Al": 0.0}, "threshold_shift_V": 0.746, "largest_force_left_eV_per_angstrom": 0.088, "dopants": {"Al": {"effective_coordination_number": 4.33, "oxygen_bond_angstrom": 1.812, "share_of_its_oxygens_on_Si": 0.32, "share_of_its_oxygens_on_Hf": 0.53}}, "Si_O_Si_bridges": 42, "oxygens_on_one_Si": 12, "O_O_bonds": 0}, "structure_from_the_learned_potentials": {"cell_angstrom": [10.5, 10.5, 29.0], "elements": "Si O Si O O O O O O Si O O O O Si Si O Si O Si O O O O Si O Si Si O O Si O O Si Si Si O O O Si O Si O O O Si Si Si Si O O O O O O O O O O O Si Si O O Si O O Si O O O O Hf O O O O O O O O O O O Hf Hf Hf O Hf O O O O O Hf Hf O O Hf O Hf O O O Hf O O O O Hf Hf O O Hf O O O O Hf Hf O O Hf Hf O O Hf O O Hf O O O Hf Hf O O O Hf O Hf O Hf O O Al O O O O O O Al O Al Al Al O Al O O O O O Al O O Al Al Al O O Al Al", "tags": "111010101100101011100001100001100000100110101101111001101110001000011100111121222112111212221112212122221211222122212111211211122111122112212222111111111111111111111111111111", "positions_angstrom": [[4.509, 10.416, 12.422], [0.056, 0.853, 10.234], [0.305, 1.769, 14.474], [9.895, 1.526, 6.026], [7.385, 3.45, 12.683], [2.95, 8.216, 5.303], [4.495, 8.831, 12.636], [3.954, 6.67, 8.728], [8.989, 5.455, 11.862], [9.838, 1.277, 11.646], [7.539, 0.433, 5.257], [5.524, 9.154, 5.228], [0.743, 3.292, 14.258], [8.316, 4.594, 7.669], [7.312, 10.086, 11.32], [4.426, 3.384, 8.551], [3.385, 3.154, 12.545], [7.17, 4.826, 8.828], [1.965, 2.521, 10.305], [0.412, 2.685, 6.568], [1.203, 8.597, 7.215], [1.874, 0.763, 8.193], [1.94, 2.366, 6.152], [6.963, 6.395, 9.356], [6.278, 7.32, 10.517], [10.326, 4.081, 6.004], [7.068, 9.426, 5.699], [8.041, 10.284, 8.298], [0.317, 2.795, 8.197], [5.324, 8.466, 9.839], [3.349, 2.341, 11.129], [9.375, 7.399, 7.249], [2.1, 6.208, 6.798], [9.219, 7.242, 5.631], [4.06, 9.236, 5.958], [2.875, 1.327, 7.003], [0.164, 1.056, 13.029], [3.12, 4.274, 8.223], [8.546, 5.795, 5.306], [8.371, 4.0, 11.553], [6.028, 0.336, 11.924], [1.636, 7.568, 6.025], [7.171, 8.45, 11.521], [5.764, 4.244, 8.198], [7.614, 3.988, 10.116], [3.662, 3.68, 14.043], [8.265, 1.59, 6.134], [3.977, 8.248, 8.986], [1.298, 7.469, 10.291], [4.483, 2.935, 10.123], [7.484, 10.277, 9.755], [0.289, 7.352, 5.098], [3.415, 0.221, 5.959], [0.817, 7.217, 11.811], [2.608, 8.458, 9.903], [9.588, 9.929, 7.962], [5.711, 6.554, 11.791], [3.517, 0.739, 11.429], [9.516, 2.834, 11.449], [7.849, 1.303, 7.713], [10.303, 8.498, 8.012], [2.657, 5.803, 8.272], [1.573, 6.074, 9.457], [7.112, 9.356, 7.331], [8.732, 4.411, 6.125], [4.313, 8.902, 7.509], [8.168, 8.371, 5.097], [1.021, 1.729, 9.241], [8.621, 0.236, 11.976], [0.002, 8.142, 9.56], [4.19, 2.051, 7.649], [7.878, 3.098, 5.632], [4.427, 8.687, 17.254], [6.23, 9.172, 18.252], [0.805, 5.909, 20.264], [0.706, 4.546, 16.652], [0.913, 4.272, 23.902], [7.93, 3.094, 20.363], [4.415, 4.273, 23.902], [0.914, 9.522, 23.903], [9.666, 1.863, 21.893], [4.836, 10.444, 16.298], [9.467, 2.182, 15.453], [7.915, 9.52, 23.902], [8.063, 10.025, 18.408], [4.76, 4.944, 18.439], [6.133, 7.643, 19.73], [4.416, 9.521, 23.902], [2.59, 7.048, 19.837], [6.166, 9.838, 22.083], [6.163, 1.865, 21.893], [9.666, 9.838, 22.082], [4.314, 3.231, 19.443], [7.95, 5.985, 20.172], [2.988, 0.913, 16.054], [2.664, 8.371, 23.473], [4.412, 7.081, 23.84], [4.03, 7.264, 15.91], [9.666, 3.121, 23.475], [9.967, 6.273, 18.194], [4.415, 5.706, 22.372], [7.917, 4.272, 23.903], [7.917, 7.079, 23.843], [4.416, 1.831, 23.849], [9.753, 7.41, 19.816], [2.665, 4.59, 22.084], [4.272, 4.891, 16.571], [1.057, 7.346, 16.129], [9.666, 4.585, 22.08], [6.165, 3.121, 23.476], [9.666, 8.37, 23.474], [9.843, 8.836, 17.999], [0.915, 7.079, 23.846], [4.416, 0.459, 22.377], [2.659, 7.117, 21.889], [4.414, 5.997, 20.258], [0.916, 1.83, 23.848], [4.056, 8.313, 19.247], [2.244, 5.822, 16.162], [1.012, 10.113, 18.438], [2.667, 1.868, 21.894], [4.503, 0.838, 20.221], [9.795, 2.214, 19.783], [2.665, 3.123, 23.477], [8.049, 4.446, 15.244], [8.033, 8.49, 19.856], [2.8, 2.02, 19.797], [6.166, 4.588, 22.084], [6.166, 7.114, 21.891], [6.277, 2.056, 19.67], [6.494, 3.935, 18.511], [1.125, 3.281, 19.559], [9.455, 3.859, 18.586], [7.916, 0.456, 22.375], [0.915, 5.708, 22.373], [1.031, 0.698, 20.21], [5.902, 6.594, 18.133], [7.915, 1.829, 23.845], [0.917, 0.458, 22.376], [2.367, 1.334, 17.94], [7.917, 5.705, 22.373], [9.668, 7.114, 21.891], [6.165, 8.371, 23.472], [2.666, 9.842, 22.085], [9.968, 5.727, 14.374], [8.17, 6.207, 14.718], [8.266, 10.156, 16.143], [1.116, 8.485, 19.72], [3.127, 5.229, 14.353], [6.781, 1.757, 15.036], [7.213, 1.403, 17.844], [5.26, 4.1, 14.294], [8.066, 1.416, 16.234], [8.445, 7.423, 16.07], [4.878, 5.79, 15.109], [10.023, 4.146, 15.238], [7.968, 4.482, 19.262], [7.831, 0.603, 20.181], [8.143, 8.815, 14.95], [8.733, 7.72, 13.62], [9.834, 0.852, 18.282], [6.584, 9.263, 14.261], [3.28, 2.667, 15.245], [4.35, 0.606, 13.905], [5.949, 7.85, 13.05], [2.46, 5.712, 18.278], [1.177, 0.703, 15.338], [0.556, 4.754, 18.532], [5.8, 0.263, 14.828], [6.895, 3.413, 14.296], [2.554, 9.474, 17.226], [6.334, 6.599, 14.419], [9.955, 6.602, 12.762], [10.008, 7.419, 16.864]]}, "structure_after_r2SCAN": {"cell_angstrom": [10.5, 10.5, 29.0], "elements": "Si O Si O O O O O O Si O O O O Si Si O Si O Si O O O O Si O Si Si O O Si O O Si Si Si O O O Si O Si O O O Si Si Si Si O O O O O O O O O O O Si Si O O Si O O Si O O O O Hf O O O O O O O O O O O Hf Hf Hf O Hf O O O O O Hf Hf O O Hf O Hf O O O Hf O O O O Hf Hf O O Hf O O O O Hf Hf O O Hf Hf O O Hf O O Hf O O O Hf Hf O O O Hf O Hf O Hf O O Al O O O O O O Al O Al Al Al O Al O O O O O Al O O Al Al Al O O Al Al", "tags": "111010101100101011100001100001100000100110101101111001101110001000011100111121222112111212221112212122221211222122212111211211122111122112212222111111111111111111111111111111", "positions_angstrom": [[4.627, 10.356, 12.394], [0.115, 0.755, 10.162], [0.631, 1.751, 14.314], [9.895, 1.526, 6.026], [7.693, 3.4, 12.608], [2.95, 8.216, 5.303], [4.664, 8.788, 12.664], [3.954, 6.67, 8.728], [9.228, 5.425, 11.721], [9.957, 1.24, 11.566], [7.539, 0.433, 5.257], [5.524, 9.154, 5.228], [1.065, 3.265, 14.048], [8.316, 4.594, 7.669], [7.42, 10.075, 11.312], [4.426, 3.384, 8.551], [3.549, 3.066, 12.49], [7.179, 4.815, 8.809], [2.015, 2.446, 10.316], [0.412, 2.685, 6.568], [1.203, 8.597, 7.215], [1.874, 0.763, 8.193], [1.94, 2.366, 6.152], [6.994, 6.392, 9.31], [6.326, 7.306, 10.473], [10.326, 4.081, 6.004], [7.068, 9.426, 5.699], [8.041, 10.284, 8.298], [0.317, 2.795, 8.197], [5.356, 8.454, 9.835], [3.424, 2.261, 11.086], [9.375, 7.399, 7.249], [2.1, 6.208, 6.798], [9.219, 7.242, 5.631], [4.06, 9.236, 5.958], [2.875, 1.327, 7.003], [0.341, 1.016, 12.908], [3.12, 4.274, 8.223], [8.546, 5.795, 5.306], [8.582, 3.983, 11.426], [6.158, 0.318, 11.981], [1.636, 7.568, 6.025], [7.266, 8.434, 11.469], [5.764, 4.244, 8.198], [7.67, 3.988, 10.087], [3.949, 3.652, 13.925], [8.265, 1.59, 6.134], [4.009, 8.246, 8.968], [1.363, 7.509, 10.246], [4.538, 2.888, 10.096], [7.485, 10.306, 9.755], [0.289, 7.352, 5.098], [3.415, 0.221, 5.959], [1.018, 7.262, 11.792], [2.648, 8.505, 9.86], [9.588, 9.929, 7.962], [5.81, 6.537, 11.763], [3.628, 0.661, 11.407], [9.704, 2.798, 11.269], [7.849, 1.303, 7.713], [10.303, 8.498, 8.012], [2.657, 5.803, 8.272], [1.579, 6.094, 9.442], [7.112, 9.356, 7.331], [8.732, 4.411, 6.125], [4.313, 8.902, 7.509], [8.168, 8.371, 5.097], [1.038, 1.721, 9.222], [8.724, 0.237, 11.961], [0.025, 8.148, 9.563], [4.19, 2.051, 7.649], [7.878, 3.098, 5.632], [4.89, 8.686, 17.028], [6.735, 9.074, 18.005], [1.309, 5.84, 20.027], [1.141, 4.52, 16.431], [1.448, 4.204, 23.657], [8.449, 3.029, 20.13], [4.95, 4.204, 23.657], [1.449, 9.453, 23.658], [10.201, 1.794, 21.648], [5.268, 10.487, 16.186], [9.833, 2.195, 15.325], [8.45, 9.452, 23.657], [8.55, 9.952, 18.193], [5.286, 4.869, 18.212], [6.654, 7.553, 19.474], [4.951, 9.452, 23.658], [3.096, 6.989, 19.599], [6.7, 9.77, 21.838], [6.698, 1.797, 21.648], [10.201, 9.769, 21.837], [4.822, 3.16, 19.215], [8.481, 5.905, 19.946], [3.371, 0.866, 15.807], [3.199, 8.302, 23.228], [4.946, 7.012, 23.595], [4.448, 7.23, 15.736], [10.201, 3.053, 23.23], [10.454, 6.232, 17.962], [4.95, 5.637, 22.127], [8.452, 4.203, 23.658], [8.452, 7.011, 23.598], [4.951, 1.763, 23.605], [10.259, 7.357, 19.58], [3.2, 4.522, 21.839], [4.716, 4.842, 16.381], [1.446, 7.341, 15.862], [10.201, 4.517, 21.835], [6.7, 3.052, 23.231], [10.201, 8.302, 23.229], [10.318, 8.78, 17.78], [1.45, 7.011, 23.602], [4.951, 0.39, 22.132], [3.194, 7.048, 21.644], [4.927, 5.928, 20.013], [1.451, 1.762, 23.604], [4.566, 8.227, 18.99], [2.641, 5.842, 15.97], [1.493, 10.055, 18.207], [3.202, 1.8, 21.65], [5.024, 0.765, 19.987], [10.308, 2.156, 19.545], [3.2, 3.054, 23.232], [8.342, 4.41, 15.158], [8.539, 8.425, 19.637], [3.307, 1.95, 19.552], [6.701, 4.52, 21.84], [6.701, 7.045, 21.646], [6.775, 1.997, 19.446], [7.003, 3.842, 18.285], [1.648, 3.226, 19.326], [9.973, 3.808, 18.372], [8.451, 0.387, 22.13], [1.45, 5.639, 22.128], [1.539, 0.631, 19.987], [6.494, 6.459, 17.917], [8.45, 1.761, 23.6], [1.452, 0.39, 22.131], [2.834, 1.247, 17.742], [8.452, 5.636, 22.128], [10.203, 7.045, 21.646], [6.7, 8.302, 23.228], [3.201, 9.774, 21.841], [10.242, 5.685, 14.239], [8.47, 6.157, 14.616], [8.722, 10.122, 15.916], [1.63, 8.416, 19.482], [3.478, 5.226, 14.178], [7.129, 1.708, 14.869], [7.67, 1.324, 17.644], [5.562, 4.027, 14.111], [8.444, 1.365, 16.03], [8.804, 7.397, 15.933], [5.236, 5.729, 14.922], [10.392, 4.115, 15.088], [8.474, 4.411, 19.024], [8.352, 0.538, 19.955], [8.464, 8.767, 14.792], [8.996, 7.682, 13.477], [10.325, 0.794, 18.061], [6.86, 9.208, 14.182], [3.574, 2.694, 15.17], [4.536, 0.56, 13.89], [6.159, 7.823, 12.996], [2.902, 5.672, 18.053], [1.53, 0.689, 15.15], [1.063, 4.712, 18.319], [6.122, 0.254, 14.654], [7.205, 3.385, 14.203], [2.997, 9.402, 16.985], [6.675, 6.545, 14.281], [10.175, 6.565, 12.645], [10.416, 7.378, 16.627]]}, "run_times": ["melt and quench of 2 cells with the learned potential PET-MAD, 64 runs (174 atoms): 3,056 to 6,190 s each on 4 vCPUs (AMD EPYC).", "r²SCAN relaxation, 128 runs (174 atoms): 103 to 1,002 s each on 16 vCPUs (AMD EPYC, Intel Xeon).", "HSE06 single point, 4 runs (174 atoms): 357 to 930 s each on 16 vCPUs (AMD EPYC, Intel Xeon)."]}